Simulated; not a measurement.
{"formula": "ScAl3", "space_group": "Pm-3m", "property": "relaxed structure and ground state", "method": {"name": "revPBE+D3", "program": "dft", "in_general": "The crystal is relaxed with density functional theory in a plane-wave PAW code, using revPBE+D3, with spin. That is revPBE, a GGA functional, with the D3(BJ) correction for dispersion forces. DFT starts from a learned potential's guess (PET-MAD or PET-OMat) where that lies near the starting structure, and from the starting structure too where the guess goes far. A few collinear magnetic orders are tried wherever a moment survives, and the relaxation keeps the starting symmetry unless such an order lowers it. All this is at 0 K, for perfectly ordered crystals, without zero-point energy, spin–orbit coupling or a Hubbard U."}, "structure": {"cell": {"a": 4.023}, "sites": [["Sc", "1a", 0, 0, 0], ["Al", "3c", 0, 0.5, 0.5]], "relaxed_in": "revPBE+D3", "starting_structure": "a calculated one from the Materials Project", "before_relaxation": {"space_group": "Pm-3m", "cell": {"a": 4.088}, "sites": [["Sc", "1a", 0, 0, 0], ["Al", "3c", 0, 0.5, 0.5]]}}, "values": {"volume_Å3_per_atom": 16.28, "density_g_per_cm3": 3.21, "formation_energy_eV_per_atom": -0.487, "band_gap_eV": 0.0, "magnetic_order": "none"}, "notes_on_the_results": {"notes": ["Relaxed ScAl₃: space group Pm-3m, 4 atoms in the primitive cell, 16.28 Å³ per atom, 3.21 g/cm³", "Neighbours: Sc has 12 Al at 2.84 Å [cuboctahedron]. Al has 4 Sc at 2.84 Å and 8 Al at 2.84 Å [cuboctahedron].", "Formation energy: −0.487 eV per atom, from hcp Sc (space group P6_3/mmc) and fcc Al (space group Fm-3m).", "Magnetism: no moments survive from a start with parallel spins.", "Band gap (revPBE+D3): none, so it is a metal. The density of states at the Fermi level, averaged over about 0.1 eV, is 0.30 per eV per atom."]}, "run_times": {"this_calculation": ["revPBE+D3 single point, 3 runs (4 atoms): from 1 s (500 k-points, light settings) to 2 s (500 k-points, spin-polarised, light settings) on 4 vCPUs (Intel Xeon), summing to 5 s.", "revPBE+D3 relaxation, 2 runs (4 atoms): 4 s (9×9×9 k-mesh, 5 steps) and 8 s (3,456 k-points, 4 steps) on 4 vCPUs (Intel Xeon).", "revPBE+D3 single point with band energies (4 atoms, 686 k-points, bands at 140 k-points): 2 s on 4 vCPUs (Intel Xeon).", "s-dftd3, D3 dispersion energies at several volumes (4 atoms): 2 s on 4 vCPUs (AMD EPYC).", "Together these used 84 vCPU-seconds."]}}